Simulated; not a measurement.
{"formula": "KB6", "space_group": "Pm-3m", "property": "relaxed structure and ground state", "method": {"name": "r²SCAN", "program": "VASP 6.6.1", "in_general": "The crystal is relaxed with density functional theory in VASP, a plane-wave PAW code, using r²SCAN, a meta-GGA functional, with spin. DFT starts from a learned potential's guess (PET-MAD or PET-OMat) where that lies near the starting structure, and from the starting structure too where the guess goes far. A few collinear magnetic orders are tried wherever a moment survives, and the relaxation keeps the starting symmetry unless such an order lowers it. All this is at 0 K, for perfectly ordered crystals, without zero-point energy, spin–orbit coupling, a Hubbard U or long-range dispersion forces. VASP gives the energies, forces and stresses, and our own optimiser moves the atoms and the cell, with the stress corrected for the finite cutoff."}, "values": {"volume_Å3_per_atom": 10.65, "density_g_per_cm3": 2.32, "formation_energy_eV_per_atom": -0.084, "cohesive_energy_eV_per_atom": 5.49, "band_gap_eV": 0.0, "magnetic_order": "none"}, "structure": {"cell": {"a": 4.208}, "sites": [["K", "1a", 0, 0, 0], ["B", "6f", 0.1988, 0.5, 0.5]], "relaxed_in": "r²SCAN", "starting_structure": "a calculated one from the Materials Project", "before_relaxation": {"space_group": "Pm-3m", "cell": {"a": 4.212}, "sites": [["K", "1a", 0, 0, 0], ["B", "6f", 0.1989, 0.5, 0.5]]}}, "notes_on_the_results": {"notes": ["Relaxed KB₆: space group Pm-3m, 7 atoms in the primitive cell, 10.65 Å³ per atom, 2.32 g/cm³", "Neighbours: K has 24 B at 3.09 Å. B has 5 B (1 at 1.67 and 4 at 1.79 Å) and 4 K at 3.09 Å.", "Formation energy: −0.084 eV per atom, from bcc K (space group Im-3m) and α-rhombohedral B (space group R-3m).", "Magnetism: no moments survive from a start with parallel spins.", "Band gap (r²SCAN): none, so it is a metal. The density of states at the Fermi level, averaged over about 0.1 eV, is 0.16 per eV per atom."]}, "run_times": {"this_calculation": ["VASP, r²SCAN single point, 2 runs (7 atoms): 22 s (54 k-points, spin-polarised, light settings) and 33 s (686 k-points) on 4 vCPUs (AMD EPYC).", "The learned potential PET-OMat, finite-difference Hessian to precondition DFT's relaxation (7 atoms): 13 s on 4 vCPUs (Intel Xeon).", "VASP, r²SCAN relaxation (7 atoms, 256 k-points, 2 steps): 36 s on 4 vCPUs (AMD EPYC).", "VASP, r²SCAN single point with band energies (7 atoms, 686 k-points, bands at 78 k-points): 59 s on 4 vCPUs (AMD EPYC).", "Together these used 11 vCPU-minutes."]}}